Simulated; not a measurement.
{"title": "A matched pair for the selective deposition of Mo: Mo(CO)₆, with Si(nPr)Cl₃ as the inhibitor, on TiN(100) and on Al₂O₃", "precursor": "Mo(CO)₆ [hexacarbonylmolybdenum]", "inhibitor": "Si(nPr)Cl₃ [trichloro(propyl)silane]", "co-reactant": "H₂ [hydrogen]", "series": ["Selective deposition: Mo(CO)₆ [hexacarbonylmolybdenum], after each inhibitor, on two surfaces. The first is bare TiN(100), and the second is amorphous Al₂O₃ with 7.2 OH per nm²"], "method": "Plane-wave PAW DFT, on periodic slabs. Learned potentials quenched any glass and proposed the poses and paths, and r²SCAN+rVV10 refined the lowest, so it gives the structures, bond lengths and charges. The other functionals' energies are single points on those structures, with hybrids only where the slab has a gap. A lower pose or path may exist, and only a few sorts of first reaction were searched. On a layer those were up to three sorts at what is left of the surface, and one attack on the inhibitor.", "known_errors": "Such calculations failed our test of whether they predict a measured selectivity. A kinetic rule, which we fixed beforehand, turned their energies into a call of growth on one surface, on the other, or with no selectivity. It was right for 22 of 50 published cases (44%), where always saying “no selectivity” is right for 25. Of the 25 selective cases it got 6 and had 3 backwards, and it called 9 of the other 25 selective. Where all the functionals agreed it was right for 19 of 38. On 24 further cases it got 11, as does that same guess. This tests the slabs, the energies and that rule together, and says nothing of any one energy's accuracy. The simpler comparisons of rates that are given here weren't tested themselves, and neither they nor the methods' agreement should be read as a forecast of whether or where a film grows. Each surface is one small, ideal patch, which is taken to stay as it is. A rate is that of the most reactive site that was found, however scarce, so a face with few such sites can seem as reactive as one with many. Steps, grain boundaries, dirt, later reactions, the precursor's decomposition in the gas and the growth of nuclei are left out, so a ratio of first steps' rates isn't a film's selectivity. This method's transition states missed our check against measurements: r²SCAN+rVV10 put 18 of 19, mostly of small molecules on silicon and metals, lower against the gas than experiments do, and was off by 0.38 eV on average (76% of their mean size, or 3.7 decades in a rate at 250 °C), and rev-vdW-DF2 by 0.30 eV (59%). A second check judged r²SCAN+rVV10's mean errors by pass marks that we fixed beforehand. Its measurements are mostly of small molecules, and its desorptions mostly of weakly bound ones, near 200 K. The 55 free-energy barriers to desorption from metals were 22% off, mostly too high, which passes, but is no better than guessing one value for all (rev-vdW-DF2 was 30% off, mostly too low, and misses). Without Au and Ag r²SCAN+rVV10's error is 32%, which would miss. The 31 on bare oxides and graphite were 18% off, which passes (rev-vdW-DF2 was 29% off, and misses). The 20 prefactors of desorption were 1.5 decades off, mostly too high, which only just passes, but is no better than guessing one value for all. The 16 free-energy barriers to a first reaction on metals were 26% off, mostly too low, which misses (rev-vdW-DF2 was 26% off, mostly too low, and misses). The 14 free-energy barriers to a layer's decomposition on metals were 51% off, mostly too high, which misses, and is no better than guessing one value for all (rev-vdW-DF2 was 50% off, and misses). The worst was four times too high, in a perfect layer that left its fragments no free site, and 3 more layers gave no value. The 10 chances that a precursor reacts at a collision were 4.2 decades off, too high in 8, which misses, and is no better than guessing one value for all (rev-vdW-DF2 was 4.0 decades off, too high in 8, and misses). About half of those references are our estimates from the dose that saturates a face, whereas the calculation is for its best site. The 12 chances that H₂ or CH₄ reacts at a collision with a metal were 1.6 decades off, too high in 12, which passes (rev-vdW-DF2 was 1.0 decades off, too high in 10, and passes). The 43 full layers' densities were 27% off, which misses. On metals the outcome was right for 42 of 43 molecules that react on heating, and 18 of 27 that leave whole, which misses. Another 5 of its slowest cases hadn't ended. No rate was checked for a precursor of Mo, Ru or Hf, on a native oxide, or for any precursor on a layer. The Al₂O₃ slab isn't in its lowest form. The values here count from the slab as it was prepared, unless they say otherwise.", "definitions": "Energies are electronic ones, in eV, with no zero-point term. A binding energy, a top and a reaction energy count from the surface and the molecule apart, and are negative where they lie lower. A reaction's top is its highest saddle, or what stands in for one, and its products may lie higher still. Its barrier is that top above the whole molecule's bound state, as it's given. No barrier was searched between that state and the gas or a path's start, so the desorption barrier is taken as the binding's size. A reaction's values are those of the site where its path was followed, and its product may lie lower at another. A table of the fastest reaction's rates takes each method's own fastest at each temperature. Where an earlier saddle is given, though, it does lie between the gas and the bound state, and the top is the highest after it. But on a layer each reaction's way in from the gas was followed too, and gives the top where it's the harder step. A layer's loss counts from the intact layer, with any co-reactant apart. It's that of one of the better-held molecules, so a weaker one may go sooner, and the last ones later. A method that has no value for it is given r²SCAN+rVV10's in the fates. Those and the uptakes are a freshly dosed layer's, before any co-reactant. A star marks what is bound to the surface, and ·H a molecule or ligand that has taken up a hydrogen.", "rates": {"about": "Rates are by transition-state theory, from each named method's energies on r²SCAN+rVV10's structures, with a value for each temperature. The spread is the range of the methods' logarithms. rev-vdW-DF2 and optB88-vdW are close kin, so their agreement shows little. Gases are ideal, with their translation, rigid rotation, symmetry number and spin. Calculated vibrations are r²SCAN+rVV10's harmonic ones, of the whole molecule and of the surface's light atoms that it engages. A small imaginary one counts as real, and any under 50 cm⁻¹ is raised to that. Estimated vibrations come from a rule of ours, which turns a gas's rigid motions into soft vibrations and is fitted to calculated ones, so their prefactors are only typical ones. On 919 calculated states, most of them outside that fit, it misses the free energy's thermal part by 12% on average (about 13-fold in a rate at 280 °C), and by far more with bulky ligands, so it's shifted to match a like calculated state where there is one. For a bulky precursor that is bonded or reacting on an insulator's layer, that shift instead comes from fits of ours to how tightly its structure is held, made on about 4,000 calculated states. With each face left out in turn, they miss those states' thermal part by 5% on average (about threefold in a rate at 250 °C). They're less sure in the most crowded states, and at a top that is no saddle. On a conductor's layer the same fits are used, and are less sure, since they were made on insulators. They're corrected there by half of their mean miss on the clean face, for that precursor or else for others. Every site is taken to cover 0.2 nm², to match the calculated one, to ignore its neighbours and to trap each molecule that strikes it while it's empty. Desorption follows from that by detailed balance. Where an earlier saddle lies between the gas and the bound molecule, desorption has to cross that too. “At once” marks a constant over kT/h, about 10¹³ s⁻¹, where this theory fails and no spread is given. A reaction's rate is how fast an unreacted site is converted for good, if that were its only reaction. A product can fall back until its by-product leaves, or until a further step uses it up, which is assumed to take a second. Only the time that a site spends unreacted is counted, so a rate can exceed that step's. A layer's group that leaves as a molecule counts as lost only once it's in the gas. The rate includes the wait for a molecule, so it can't exceed the collisions, and methods that all reach that limit may still differ on the barrier. Tunnelling, other conformers and a weakly bound molecule's free gliding are left out, so the spread isn't the whole error. These are single steps on an ideal face, and not rates of growth.", "celsius": [150, 250, 350], "pressures_Pa": {"precursor": 10, "inhibitor": 100, "co-reactant": 100}}, "surfaces": {"TiN(100)": {"is": "bare TiN(100)", "work_function_eV": {"r²SCAN+rVV10": 2.79}}, "Al₂O₃": {"is": "amorphous Al₂O₃ with 7.2 OH per nm²", "note": "This is one patch of 1.1 nm² of one glass, whose sites differ from each other and from other patches'.", "slab's_band_edges_from_the_vacuum_eV": {"r²SCAN+rVV10": {"highest_filled": -6.72, "lowest_empty": -2.14}, "HSE06-D3(BJ)": {"highest_filled": -7.6, "lowest_empty": -1.92}}}}, "precursor_on_the_clean_surfaces": {"TiN(100)": {"cell": "1.16 nm², 104 atoms before the gas, 3×3 k-points and 540 eV", "whole_molecule": {"held_by": "2 bonds between its C and the face's Ti and 4 bonds between its O and the face's Ti", "shortest_distances_Å": {"its C to the face's Ti": 2.12, "its O to the face's Ti": 2.11}, "its_most_stretched_bond": "Mo–C, by 9%", "bader_charge_of_the_bound_molecule_e": -1.31, "binding_energy_eV": {"r²SCAN+rVV10": -1.66, "rev-vdW-DF2": -1.1, "optB88-vdW": -1.33, "spread": "0.56 eV (34%)"}, "vibrations": "calculated", "desorption": {"log10_prefactor_per_second_at_250_C": 19.5, "log10_rate_constant_per_second": {"r²SCAN+rVV10": [0.3, 4.0, 6.5], "rev-vdW-DF2": [7.0, 9.4, 11.0], "optB88-vdW": [4.2, 7.2, 9.1], "spread": [6.7, 5.4, 4.5]}}}, "fastest_reaction_by_r²SCAN+rVV10_at_250_C": {"equation": "Mo(CO)₆ → Mo(CO)₅* + CO* (one of its paths)", "doubts": ["Some of these results are doubtful; see the notes after them."], "sort": "scission of its Mo–CO bond", "lengths_at_its_top_Å": {"Mo–C, parting": 2.5}, "bader_charge_of_the_gas's_atoms_at_its_end_e": -1.59, "barrier_eV": {"r²SCAN+rVV10": 0.57, "rev-vdW-DF2": 0.53, "optB88-vdW": 0.51, "spread": "0.06 eV (11%)"}, "top_eV": {"r²SCAN+rVV10": -1.09, "rev-vdW-DF2": -0.57, "optB88-vdW": -0.82, "spread": "0.52 eV (48%)"}, "reaction_energy_eV": {"r²SCAN+rVV10": -2.49, "rev-vdW-DF2": -1.81, "optB88-vdW": -2.11, "spread": "0.68 eV (27%)"}, "vibrations": "calculated", "log10_prefactor_per_second_at_250_C": 13.7, "notes_on_the_results": {"doubts": ["Its saddle is DFT's version of a proposed path's top, and wasn't joined to the reactants and the product, so a higher one may lie on the way.", "Its reaction energy is that of a lower form of the product, to which no way was calculated."]}}, "log10_rate_of_the_fastest_reaction_per_site_per_second": {"r²SCAN+rVV10": [4.2, 4.2, 3.8], "rev-vdW-DF2": [4.1, 1.4, -1.3], "optB88-vdW": [4.2, 3.9, 1.1], "spread": [0.1, 2.8, 5.1]}, "other_reactions": [{"equation": "Mo(CO)₆ → MoC₆O₆*, with new covalent bonds", "no_result": "DFT followed it, but its top, its product or its rate was unsound, so its values are left out. As calculated it wasn't clearly faster than those that are given, though it might be."}, {"equation": "Mo(CO)₆ → Mo(CO)₅* + CO* (one of its paths)", "doubts": ["Some of these results are doubtful; see the notes after them."], "r²SCAN+rVV10": {"top_eV": -0.45, "reaction_energy_eV": -2.49}, "notes_on_the_results": {"doubts": ["Its saddle is very loose, or another motion's.", "Its reaction energy is that of a lower form of the product, to which no way was calculated."]}}]}, "Al₂O₃": "It isn't given here."}, "inhibitor_on_the_clean_surfaces": {"TiN(100)": {"cell": "1.16 nm², 104 atoms before the gas, 3×3 k-points and 510 eV", "whole_molecule": {"held_by": "1 bond between its Si and the face's N and 3 bonds between its Cl and the face's Ti", "shortest_distances_Å": {"its Si to the face's N": 1.72, "its Cl to the face's Ti": 2.5}, "its_most_stretched_bond": "Si–Cl, by 17%", "bader_charge_of_the_bound_molecule_e": -0.04, "binding_energy_eV": {"r²SCAN+rVV10": -1.91, "rev-vdW-DF2": -1.63, "optB88-vdW": -1.82, "spread": "0.28 eV (15%)"}, "vibrations": "calculated", "desorption": {"log10_prefactor_per_second_at_250_C": 18.7, "log10_rate_constant_per_second": {"r²SCAN+rVV10": [-2.8, 1.3, 4.1], "rev-vdW-DF2": [0.6, 4.1, 6.4], "optB88-vdW": [-1.7, 2.2, 4.9], "spread": [3.4, 2.8, 2.3]}}}, "fastest_reaction_by_r²SCAN+rVV10_at_250_C": {"equation": "Si(nPr)Cl₃ → Si(nPr)Cl₂* + Cl*", "doubts": ["Some of these results are doubtful; see the notes after them."], "sort": "scission of its Si–Cl bond", "lengths_at_its_top_Å": {"Si–Cl, parting": 3.44}, "bader_charge_of_the_gas's_atoms_at_its_end_e": -0.01, "barrier_eV": {"r²SCAN+rVV10": 0.16, "rev-vdW-DF2": 0.18, "optB88-vdW": 0.15, "spread": "0.03 eV (19%)"}, "top_eV": {"r²SCAN+rVV10": -1.75, "rev-vdW-DF2": -1.45, "optB88-vdW": -1.67, "spread": "0.30 eV (17%)"}, "reaction_energy_eV": {"r²SCAN+rVV10": -2.1, "rev-vdW-DF2": -1.76, "optB88-vdW": -1.99, "spread": "0.34 eV (16%)"}, "vibrations": "calculated", "log10_prefactor_per_second_at_250_C": 13.0, "notes_on_the_results": {"doubts": ["By r²SCAN+rVV10 at 250 °C its product mostly falls back, so its rate rests on the assumed further step, and would be higher if that is quicker."]}}, "log10_rate_of_the_fastest_reaction_per_site_per_second": {"r²SCAN+rVV10": [3.0, 2.5, 3.1], "rev-vdW-DF2": [2.2, 2.2, 2.9], "optB88-vdW": [2.8, 2.3, 3.8], "spread": [0.8, 0.3, 0.9]}, "other_reactions": [{"equation": "Si(nPr)Cl₃ → SiC₃H₇Cl₂* + Cl*", "r²SCAN+rVV10": {"top_eV": -0.55, "reaction_energy_eV": -2.6}}]}, "Al₂O₃": {"cell": "1.11 nm², 111 atoms before the gas, 1×1 k-points and 540 eV", "doubts": ["Some of these results are doubtful; see the notes after them."], "whole_molecule": {"held_by": "1 bond between its Si and the face's O and 3 hydrogen bonds between its Cl and the face's H", "shortest_distances_Å": {"its Si to the face's O": 1.73, "its Cl to the face's H": 2.21}, "its_most_stretched_bond": "Si–Cl, by 16%", "bader_charge_of_the_bound_molecule_e": 0.02, "binding_energy_eV": {"r²SCAN+rVV10": -0.95, "rev-vdW-DF2": -0.7, "optB88-vdW": -0.93, "HSE06-D3(BJ)": -1.08, "ωB97M-V": -1.09, "spread": "0.39 eV (41%)"}, "vibrations": "calculated", "desorption": {"log10_prefactor_per_second_at_250_C": 12.6, "log10_rate_constant_per_second": {"r²SCAN+rVV10": [8.2, 9.1, 9.7], "rev-vdW-DF2": [10.0, 10.5, 10.8], "optB88-vdW": [9.3, 10.4, 10.8], "HSE06-D3(BJ)": [7.5, 8.9, 9.5], "ωB97M-V": [7.4, 8.7, 9.3], "spread": [2.6, 1.8, 1.5]}}}, "fastest_reaction_by_r²SCAN+rVV10_at_250_C": {"equation": "O–H* + Si(nPr)Cl₃ → O–Si(nPr)Cl₂* + HCl", "doubts": ["Some of these results are doubtful; see the notes after them."], "sort": "exchange of its Cl with the face's O–H", "lengths_at_its_top_Å": {"O–H, parting": 1.05, "Si–Cl, parting": 2.65, "H–Cl, forming": 1.78, "Si–O, forming": 1.69}, "earlier_saddle_on_the_way_to_the_bound_molecule_eV": {"r²SCAN+rVV10": -0.55, "rev-vdW-DF2": -0.44, "optB88-vdW": -0.67, "HSE06-D3(BJ)": -0.66, "ωB97M-V": -0.64, "spread": "0.23 eV (42%)"}, "barrier_eV": {"r²SCAN+rVV10": 0.18, "rev-vdW-DF2": 0.14, "optB88-vdW": 0.16, "HSE06-D3(BJ)": 0.18, "ωB97M-V": 0.26, "spread": "0.12 eV (67%)"}, "top_eV": {"r²SCAN+rVV10": -0.78, "rev-vdW-DF2": -0.57, "optB88-vdW": -0.78, "HSE06-D3(BJ)": -0.9, "ωB97M-V": -0.82, "spread": "0.33 eV (42%)"}, "reaction_energy_with_the_by_product_in_the_gas_eV": {"r²SCAN+rVV10": -1.03, "rev-vdW-DF2": -0.87, "optB88-vdW": -1.07, "HSE06-D3(BJ)": -1.14, "ωB97M-V": -1.11, "spread": "0.27 eV (26%)"}, "desorption_barrier_of_the_by_product_eV": {"r²SCAN+rVV10": 0.49, "rev-vdW-DF2": 0.45, "optB88-vdW": 0.49, "HSE06-D3(BJ)": 0.49, "ωB97M-V": 0.41, "spread": "0.08 eV (16%)"}, "vibrations": "calculated", "log10_prefactor_per_second_at_250_C": 12.5, "notes_on_the_results": {"doubts": ["Its path starts from a form in which the molecule has made a five-fold adduct. The one way there that DFT traced has a saddle above the rest of its path, at about -0.55 eV in r²SCAN+rVV10. The bound molecule lies behind that too, so it counts in the rate from the gas, but not in the barrier from there. Another way might be lower."]}}, "log10_rate_of_the_fastest_reaction_per_site_per_second": {"r²SCAN+rVV10": [4.4, 3.4, 2.7], "rev-vdW-DF2": [3.1, 2.3, 1.7], "optB88-vdW": [5.2, 4.4, 3.6], "HSE06-D3(BJ)": [5.2, 4.4, 3.6], "ωB97M-V": [5.1, 4.2, 3.4], "spread": [2.1, 2.1, 1.9]}, "other_reactions": [{"equation": "Si(nPr)Cl₃ → SiC₃H₇Cl₂* + Cl*", "doubts": ["Some of these results are doubtful; see the notes after them."], "r²SCAN+rVV10": {"top_eV": -0.4, "reaction_energy_eV": -1.58}, "notes_on_the_results": {"doubts": ["At 250 °C its product mostly falls back.", "Its reaction energy is that of a lower form of the product, to which no way was calculated."]}}, {"equation": "Si(nPr)Cl₃ → Si(nPr)Cl₂* + Cl*", "r²SCAN+rVV10": {"top_eV": -0.04, "reaction_energy_eV": -0.48}, "notes_on_the_results": {"doubts": ["At 250 °C its product mostly falls back."]}}], "notes_on_the_results": {"doubts": ["One of the face's protons moved to, or well towards, another atom under the bound molecule. The binding includes that, and no barrier to it was searched for."]}}}, "inhibitor_layers": {"TiN(100)": {"form": "a layer of SiC₃H₇Cl₂ and Cl from Si(nPr)Cl₃, held by Si–Ti and Cl–Ti bonds (Si(nPr)Cl₃ → SiC₃H₇Cl₂* + Cl*)", "doubts": ["Some of these results are doubtful; see the notes after them."], "molecules_in_the_cell": 3, "molecules_per_nm2": 1.7, "height_Å": 5.8, "bonds_to_the_face_of_its_largest_fragment": {"Si–Ti": {"for_each_molecule": 1.0, "mean_Å": 2.62}, "Cl–Ti": {"for_each_molecule": 2.0, "mean_Å": 2.66}}, "share_of_the_face_hidden_from_above": 0.79, "widest_opening_from_above_Å": 3.3, "widest_opening_with_one_missing_Å": 5.7, "energy_of_adding_the_first_eV": {"r²SCAN+rVV10": -2.56, "rev-vdW-DF2": -2.19, "optB88-vdW": -2.46, "spread": "0.37 eV (14%)"}, "loss_by_H₂": {"equation": "C₃H₇Cl₂Si* + H₂ → C₃H₈Cl₂Si + H*", "doubts": ["Some of these results are doubtful; see the notes after them."], "top_eV": {"r²SCAN+rVV10": 0.98, "rev-vdW-DF2": 1.05, "optB88-vdW": 1.08, "spread": "0.10 eV (10%)"}, "note": "In r²SCAN+rVV10 its top is crossed far faster than this, and the rate is set by the escape of what leaves.", "reaction_energy_with_the_by_product_adsorbed_eV": {"r²SCAN+rVV10": 0.46, "rev-vdW-DF2": 0.63, "optB88-vdW": 0.58, "spread": "0.17 eV (37%)"}, "reaction_energy_with_the_by_product_in_the_gas_eV": {"r²SCAN+rVV10": 1.97, "rev-vdW-DF2": 1.98, "optB88-vdW": 2.15, "spread": "0.18 eV (9%)"}, "vibrations": "calculated", "log10_rate_per_molecule_per_second": {"r²SCAN+rVV10": [-14.2, -9.8, -6.9], "rev-vdW-DF2": [-14.3, -9.9, -6.9], "optB88-vdW": [-16.2, -11.5, -8.3], "spread": [2.0, 1.7, 1.4]}, "notes_on_the_results": {"doubts": ["The layer is crowded, in that its weakest molecule gains 0.3 eV less than a lone one in r²SCAN+rVV10. Any one molecule's loss can relieve that, so a fast loss may only thin the layer."]}}, "notes_on_the_results": {"doubts": ["The program warned of the cell with 1 molecule (density in vacuum).", "The program warned of the cell with 2 molecules (density in vacuum).", "The program warned of the cell with 3 molecules (density in vacuum).", "The program warned of the cell with 4 molecules (density in vacuum).", "The program warned of the layer with a hole (density in vacuum)."]}}, "Al₂O₃": {"form": "a layer of SiC₃H₇Cl₂ from Si(nPr)Cl₃, held by Si–O bonds, in place of some of the face's H (Si(nPr)Cl₃ + H* → SiC₃H₇Cl₂* + HCl)", "molecules_in_the_cell": 3, "molecules_per_nm2": 2.7, "height_Å": 5.5, "bonds_to_the_face": {"Si–O": {"for_each_molecule": 1.0, "mean_Å": 1.59}}, "share_of_the_face_hidden_from_above": 0.85, "widest_opening_from_above_Å": 3.2, "widest_opening_with_one_missing_Å": 4.7, "face's_protons_left_in_the_cell": {"O–H": 5}, "energy_of_adding_the_first_eV": {"r²SCAN+rVV10": -1.09, "rev-vdW-DF2": -0.94, "optB88-vdW": -1.15, "HSE06-D3(BJ)": -1.22, "ωB97M-V": -1.17, "spread": "0.28 eV (26%)"}, "loss_by_heat": {"equation": "C₃H₇Cl₂OSi* + H* → C₃H₈Cl₂OSi", "doubts": ["Some of these results are doubtful; see the notes after them."], "top_eV": {"r²SCAN+rVV10": 0.75, "rev-vdW-DF2": 0.67, "optB88-vdW": 0.66, "HSE06-D3(BJ)": 0.78, "ωB97M-V": 0.8, "spread": "0.14 eV (19%)"}, "note": "In r²SCAN+rVV10 its top is crossed far faster than this, and the rate is set by the escape of what leaves.", "reaction_energy_with_the_by_product_adsorbed_eV": {"r²SCAN+rVV10": 0.74, "rev-vdW-DF2": 0.65, "optB88-vdW": 0.63, "HSE06-D3(BJ)": 0.76, "ωB97M-V": 0.75, "spread": "0.13 eV (18%)"}, "reaction_energy_with_the_by_product_in_the_gas_eV": {"r²SCAN+rVV10": 1.77, "rev-vdW-DF2": 1.55, "optB88-vdW": 1.83, "HSE06-D3(BJ)": 1.91, "ωB97M-V": 1.86, "spread": "0.36 eV (20%)"}, "vibrations": "calculated", "log10_rate_per_molecule_per_second": {"r²SCAN+rVV10": [-1.3, 2.5, 5.0], "rev-vdW-DF2": [1.4, 4.6, 6.8], "optB88-vdW": [-2.0, 1.9, 4.6], "HSE06-D3(BJ)": [-3.0, 1.1, 3.9], "ωB97M-V": [-2.4, 1.6, 4.2], "spread": [4.4, 3.5, 2.9]}, "notes_on_the_results": {"doubts": ["The layer is crowded, in that its weakest molecule gains 0.4 eV less than a lone one in r²SCAN+rVV10. Any one molecule's loss can relieve that, so a fast loss may only thin the layer."]}}, "loss_by_H₂": {"equation": "C₃H₇Cl₂Si* + H₂ → C₃H₈Cl₂Si + H*", "doubts": ["Some of these results are doubtful; see the notes after them."], "top_eV": {"r²SCAN+rVV10": 1.97, "rev-vdW-DF2": 1.98, "optB88-vdW": 2.05, "HSE06-D3(BJ)": 1.94, "ωB97M-V": 2.04, "spread": "0.11 eV (6%)"}, "reaction_energy_with_the_by_product_in_the_gas_eV": {"r²SCAN+rVV10": 2.14, "rev-vdW-DF2": 2.01, "optB88-vdW": 2.36, "HSE06-D3(BJ)": 2.21, "ωB97M-V": 2.25, "spread": "0.35 eV (16%)"}, "vibrations": "calculated", "log10_rate_per_molecule_per_second": {"r²SCAN+rVV10": [-20.6, -16.0, -12.9], "rev-vdW-DF2": [-20.7, -16.1, -13.0], "optB88-vdW": [-21.6, -16.8, -13.6], "HSE06-D3(BJ)": [-20.2, -15.7, -12.6], "ωB97M-V": [-21.5, -16.7, -13.5], "spread": [1.4, 1.1, 1.0]}, "notes_on_the_results": {"doubts": ["A stretch of its way has no located saddle, and a higher one may lie there.", "The layer is crowded, in that its weakest molecule gains 0.4 eV less than a lone one in r²SCAN+rVV10. Any one molecule's loss can relieve that, so a fast loss may only thin the layer."]}}}}, "precursor_on_a_full_layer": {"TiN(100)": {"note": "These take the layer as given, though r²SCAN+rVV10 doesn't show it to stay at 150 °C.", "cell": "1.78 nm², with 202 atoms in the slab and its layer, 2×2 k-points and a cutoff of 540 eV", "whole_molecule": {"held_by": "bonding of its O to the face's Ti", "shortest_distances_Å": {"its O to the face's Ti": 2.34}, "height_of_its_Mo_above_the_undisturbed_layer's_highest_heavy_atom_Å": 0.1, "bader_charge_of_the_bound_molecule_e": -0.09, "binding_energy_eV": {"r²SCAN+rVV10": -1.11, "rev-vdW-DF2": -0.83, "optB88-vdW": -1.14, "spread": "0.31 eV (28%)"}, "vibrations": "estimated", "desorption": {"log10_prefactor_per_second_at_250_C": 17.6, "log10_rate_constant_per_second": {"r²SCAN+rVV10": [5.4, 7.7, 9.3], "rev-vdW-DF2": [8.7, 10.4, 11.6], "optB88-vdW": [5.0, 7.4, 9.0], "spread": [3.7, 3.0, 2.6]}}}, "reactions": "No attack on the inhibitor was searched, since none of the usual sorts suits it and this precursor. The clean face's reaction Mo(CO)₆ → MoC₆O₆*, with new covalent bonds wasn't searched here. The products of scission of its Mo–CO bond didn't keep their bonds as DFT relaxed them."}, "Al₂O₃": {"note": "These take the layer as given, though r²SCAN+rVV10 doesn't show it to stay at 250 or 350 °C.", "cell": "1.11 nm², with 147 atoms in the slab and its layer, 1×1 k-points and a cutoff of 540 eV", "not_searched": ["No attack on the inhibitor was searched, since none of the usual sorts suits it and this precursor."], "whole_molecule": {"held_by": "no bond or hydrogen bond, going by distances", "shortest_distances_Å": {"its O to the face's H": 2.32}, "height_of_its_Mo_above_the_undisturbed_layer's_highest_heavy_atom_Å": -0.5, "bader_charge_of_the_bound_molecule_e": -0.03, "binding_energy_eV": {"r²SCAN+rVV10": -0.72, "rev-vdW-DF2": -0.61, "optB88-vdW": -0.96, "HSE06-D3(BJ)": -0.78, "ωB97M-V": -0.8, "spread": "0.35 eV (49%)"}, "vibrations": "estimated", "desorption": {"log10_prefactor_per_second_at_250_C": 16.4, "log10_rate_constant_per_second": {"r²SCAN+rVV10": [9.2, 10.6, 11.5], "rev-vdW-DF2": [10.5, 11.7, 12.4], "optB88-vdW": [6.3, 8.3, 9.6], "HSE06-D3(BJ)": [8.4, 10.0, 11.0], "ωB97M-V": [8.2, 9.8, 10.8], "spread": [4.2, 3.4, 2.8]}}}, "fastest_reaction_by_r²SCAN+rVV10_at_250_C": {"equation": "Mo(CO)₆ → Mo(CO)₅* + CO", "doubts": ["Its way in between the inhibitors wasn't followed all the way from the gas, and may have a higher point.", "Some of these results are doubtful; see the notes after them."], "sort": "loss of its CO to the gas", "lengths_at_its_top_Å": {"Mo–C, parting": 2.83, "Mo–O, forming": 2.74}, "barrier_eV": {"r²SCAN+rVV10": 3.51, "rev-vdW-DF2": 3.52, "optB88-vdW": 3.44, "HSE06-D3(BJ)": 3.68, "ωB97M-V": 3.45, "spread": "0.24 eV (7%)"}, "top_eV": {"r²SCAN+rVV10": 2.8, "rev-vdW-DF2": 2.92, "optB88-vdW": 2.48, "HSE06-D3(BJ)": 2.9, "ωB97M-V": 2.65, "spread": "0.44 eV (16%)"}, "reaction_energy_with_the_by_product_in_the_gas_eV": {"r²SCAN+rVV10": 2.59, "rev-vdW-DF2": 2.75, "optB88-vdW": 2.39, "HSE06-D3(BJ)": 2.65, "ωB97M-V": 2.33, "spread": "0.42 eV (16%)"}, "desorption_barrier_of_the_by_product_eV": {"r²SCAN+rVV10": 0.15, "rev-vdW-DF2": 0.15, "optB88-vdW": 0.23, "HSE06-D3(BJ)": 0.19, "ωB97M-V": 0.17, "spread": "0.08 eV (53%)"}, "vibrations": "estimated", "log10_prefactor_per_second_at_250_C": 11.4, "notes_on_the_results": {"doubts": ["Other bonds changed too, or an inhibitor was pushed up, and the energies include that."]}}, "log10_rate_of_the_fastest_reaction_per_site_per_second": {"r²SCAN+rVV10": [-35.3, -28.8, -24.3], "rev-vdW-DF2": [-36.8, -30.0, -25.3], "optB88-vdW": [-31.6, -25.8, -21.8], "HSE06-D3(BJ)": [-36.6, -29.8, -25.2], "ωB97M-V": [-33.6, -27.4, -23.2], "spread": [5.2, 4.2, 3.5]}}}, "precursor_on_a_layer_with_one_molecule_missing": {"TiN(100)": {"note": "These take the layer as given, though r²SCAN+rVV10 doesn't show it to stay at 150 °C.", "cell": "1.78 nm², with 188 atoms in the slab and its layer, 2×2 k-points and a cutoff of 540 eV", "not_searched": ["No attack on the inhibitor was searched, since none of the usual sorts suits it and this precursor.", "The clean face's reaction Mo(CO)₆ → MoC₆O₆*, with new covalent bonds wasn't searched here."], "whole_molecule": {"held_by": "bonding of its O to the face's Ti", "shortest_distances_Å": {"its O to the face's Ti": 2.38}, "height_of_its_Mo_above_the_undisturbed_layer's_highest_heavy_atom_Å": -1.5, "bader_charge_of_the_bound_molecule_e": -0.13, "binding_energy_eV": {"r²SCAN+rVV10": -1.31, "rev-vdW-DF2": -1.0, "optB88-vdW": -1.34, "spread": "0.34 eV (26%)"}, "vibrations": "estimated", "desorption": {"log10_prefactor_per_second_at_250_C": 17.6, "log10_rate_constant_per_second": {"r²SCAN+rVV10": [3.0, 5.8, 7.7], "rev-vdW-DF2": [6.6, 8.7, 10.1], "optB88-vdW": [2.5, 5.4, 7.4], "spread": [4.1, 3.3, 2.7]}}}, "fastest_reaction_by_r²SCAN+rVV10_at_250_C": {"equation": "Mo(CO)₆ → Mo(CO)₅* + CO*", "doubts": ["Some of these results are doubtful; see the notes after them."], "sort": "scission of its Mo–CO bond", "lengths_at_its_top_Å": {"Mo–C, parting": 2.71}, "barrier_eV": {"r²SCAN+rVV10": 0.81, "rev-vdW-DF2": 0.89, "optB88-vdW": 0.9, "spread": "0.09 eV (11%)"}, "top_eV": {"r²SCAN+rVV10": -0.49, "rev-vdW-DF2": -0.11, "optB88-vdW": -0.45, "spread": "0.38 eV (78%)"}, "reaction_energy_eV": {"r²SCAN+rVV10": -0.74, "rev-vdW-DF2": -0.37, "optB88-vdW": -0.72, "spread": "0.37 eV (50%)"}, "vibrations": "estimated", "log10_prefactor_per_second_at_250_C": 12.3, "notes_on_the_results": {"doubts": ["By r²SCAN+rVV10 at 250 °C its product mostly falls back, so its rate rests on the assumed further step, and would be higher if that is quicker, as when its parts move apart on the metal or one of them desorbs."]}}}, "Al₂O₃": {"note": "These take the layer as given, though r²SCAN+rVV10 doesn't show it to stay at 250 or 350 °C.", "cell": "1.11 nm², with 135 atoms in the slab and its layer, 1×1 k-points and a cutoff of 540 eV", "not_searched": ["No attack on the inhibitor was searched, since none of the usual sorts suits it and this precursor."], "whole_molecule": {"held_by": "hydrogen bonding of its O to the face's H", "shortest_distances_Å": {"its O to the face's H": 2.23}, "height_of_its_Mo_above_the_undisturbed_layer's_highest_heavy_atom_Å": -1.8, "bader_charge_of_the_bound_molecule_e": -0.04, "binding_energy_eV": {"r²SCAN+rVV10": -0.82, "rev-vdW-DF2": -0.67, "optB88-vdW": -1.04, "HSE06-D3(BJ)": -0.92, "ωB97M-V": -0.9, "spread": "0.37 eV (45%)"}, "vibrations": "estimated", "desorption": {"log10_prefactor_per_second_at_250_C": 16.4, "log10_rate_constant_per_second": {"r²SCAN+rVV10": [7.9, 9.6, 10.7], "rev-vdW-DF2": [9.8, 11.1, 11.9], "optB88-vdW": [5.3, 7.5, 8.9], "HSE06-D3(BJ)": [6.7, 8.6, 9.8], "ωB97M-V": [7.1, 8.9, 10.1], "spread": [4.5, 3.6, 3.0]}}}}}, "comparison": {"about": "These are calculated steps on ideal slabs, and no forecast of whether or where a film grows, even where the methods agree. A rule that we built on such steps called 22 of 50 published cases of selective deposition rightly (44%), where always saying “no selectivity” gets 25. What follows comes from the same states as the rates above. The precursor's uptake is how often an empty site gains it for at least a second. Where the bound molecule stays that long, every collision is assumed to count, less any that a calculated saddle before that state turns back. Otherwise it's the collisions times the chance of its likeliest reaction that leaves its central atom there. It has a range where a product can fall back or carry that atom off, or where the whole molecule, if it ignored its neighbours, would fill most sites but leaves within a second, as the further step that uses that state up takes a second or no time. Where r²SCAN+rVV10 has a by-product leave within that second, its calculated exit is the further step, and gives no range. By our own criterion the inhibitor stays where a lone molecule takes the layer's form within 100 s at 100 Pa, and then can't return to the gas within a second. A form that loses an H to a metal, or an acidic one to a bare metallic nitride's N or a metal's adsorbed O (whose hop to the metal is assumed), stays instead unless it's over 0.2 eV uphill in free energy, with that H adsorbed or gone as H₂ at 0.1 Pa, and always where we lack the H's energy. The layer is then taken to be complete, unless heat removes one of its molecules, or takes one over the top of a scission on a metal (other than a β hydrogen's), within a second, which may only thin it, and the precursor then has no rate. Nor has it where a form that wouldn't last crosses such a top, or loses one of two fragments other than H, sooner than it returns to the gas. Otherwise, where no form stays the surface is taken to be clean, though a few molecules may still break there, and where only another form does, whose layer wasn't calculated, the precursor has no rate. A layer is full by our own cut-off on what a further molecule gains, and a missing molecule's site is as it was before the inhibitor came. Further bonds, cross-links and reactions of a molecule's leftover ligands are left out, and only a few sorts of loss were searched. A form that has given off a by-product is assumed not to return, though on a hydroxylated oxide it might, by taking a neighbouring OH's proton.", "the_inhibitor's_fate": {"TiN(100)": {"note": "These leave out its decomposition, which has no calculated rate.", "r²SCAN+rVV10": ["stays in another form", "stays unless it decomposes", "stays unless it decomposes"], "rev-vdW-DF2": ["stays unless it decomposes", "stays unless it decomposes", "stays unless it decomposes"], "optB88-vdW": ["stays unless it decomposes", "stays unless it decomposes", "stays unless it decomposes"]}, "Al₂O₃": {"r²SCAN+rVV10": ["stays", "thins or decomposes", "thins or decomposes"], "rev-vdW-DF2": ["thins or decomposes", "thins or decomposes", "thins or decomposes"], "optB88-vdW": ["stays", "thins or decomposes", "thins or decomposes"], "HSE06-D3(BJ)": ["stays", "thins or decomposes", "thins or decomposes"], "ωB97M-V": ["stays", "thins or decomposes", "thins or decomposes"]}}, "at_250_C": {"the inhibitor": "By r²SCAN+rVV10, on TiN(100) the inhibitor stays unless it decomposes, and on Al₂O₃ it thins or decomposes. On TiN(100) one more molecule would still lower the free energy, by about 0.1 eV, so a real layer may be denser, and may block better. On TiN(100) each of its molecules keeps a reactive group on its Si, whose further reactions are left out. On TiN(100) no rate is given for the layer's loss by heat. On Al₂O₃ heat removes a better-held molecule of the layer in about 10^-2 s (C₃H₇Cl₂OSi* + H* → C₃H₈Cl₂OSi, +1.8 eV), which may only thin it, as it's crowded. What that leaves can differ from the calculated gap."}}}